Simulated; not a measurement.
{"formula": "HfTiB4", "space_group": "P6/mmm", "property": "phonon-limited electrical resistivity", "method": {"name": "Harmonic phonons and their coupling to the electrons by linear response in PBEsol, with spin–orbit coupling, and then the Boltzmann equation, whose result our own script scales to the converged plasma energy", "program": "dft", "known_error": "In our tests on 16 heavy metals it gave 0.6 to 1.3 times the measured resistivities, and typically 0.85 times."}, "notes": ["Hf and Ti are ordered here on sites with like surroundings, over which a real sample may mix them at random. The resistivity is the ordered model's. Scattering by disorder is left out, and can far outweigh the phonons', so the disordered alloy's may be many times higher.", "The mesh of phonons stands for a supercell 12 Å wide. The electrons' smearing of 0.4 eV, with which the phonons were calculated, can hide a weak charge-density wave. For the sums over the Fermi surface, the phonons and their coupling were interpolated onto a much denser mesh.", "The resistivity that is given without an axis is the inverse of the conductivity's mean over directions, the mean free path is a mean too, and the plasma energy a root mean square.", "The wire is a square one along the best of three directions at right angles, whose walls scatter every electron diffusely. Wires in other directions may differ: in our two tests on cubic metals, they gave up to 7% more in NiAl, and about twice as much in ReO₃.", "The mean free path isn't scaled to the converged plasma energy, and its convergence with the mesh for the Fermi surface wasn't checked. With an eighth of the points on the mesh for the Fermi surface, the resistivity comes out within 1%, and the wire's differs by under 1%. The full mesh's density of states is within 3% of the converged one. The phonons' own mesh wasn't refined.", "In our tests on 19 superconductors, which were without spin–orbit coupling, λ in PBEsol missed the value inferred from experiment by a factor of 1.4 on average.", "It's in PBEsol since we don't run r²SCAN's linear response with spin–orbit coupling."], "caution": "Some of these results are doubtful; see the notes after them.", "structure": {"cell": {"a": 3.084, "c": 6.704}, "sites": [["Hf", "1a", 0, 0, 0], ["Ti", "1b", 0, 0, 0.5], ["B", "4h", "1/3", "2/3", 0.2625]], "relaxed_in": "r²SCAN", "starting_structure": "a calculated one from the Materials Project"}, "values": {"resistivity_300K_microohm_cm": 6.0, "resistivity_by_axis_300K_microohm_cm": {"a": 5.4, "c": 8.0}, "resistivity_rise_300K_percent_per_K": 0.53, "resistivity_77K_microohm_cm": 0.31, "resistivity_of_8nm_wire_along_best_of_three_axes_300K_microohm_cm": 26, "current_weighted_mean_free_path_300K_nm": 41, "drude_lifetime_300K_fs": 51, "electronic_thermal_conductivity_by_wiedemann_franz_300K_W_per_m_K": 120, "plasma_energy_eV": 4.0, "plasma_energy_by_axis_eV": {"a": 4.2, "c": 3.6}, "root_mean_square_fermi_speed_1e6_m_per_s": 0.69, "states_of_both_spins_at_fermi_level_per_eV_per_atom": 0.12, "electron_phonon_coupling_lambda": 0.11, "transport_electron_phonon_coupling": 0.12, "phonon_energy_below_which_half_of_the_transport_coupling_lies_meV": 41, "phonon_energy_below_which_half_of_the_resistivity_at_77K_lies_meV": 22}, "ground_state": {"method": "r²SCAN", "program": "dft", "energy_above_hull_meV_per_atom": 12, "magnetic_order": "none"}, "notes_on_the_results": {"notes": ["The values aren't for the structure given, but for the one to which it relaxes again in PBEsol without spin–orbit coupling, where its volume is 1.6% smaller.", "In μΩ cm, the resistivity is 1207 times the transport coupling, λ_tr, over the square of the plasma energy in eV, times 0.69 for how fully 300 K excites the phonons, and times 0.97 for the rest: the current favours the states that scatter least, and the bands change within kT of the Fermi level. The rise with temperature and the value at 77 K are by Ziman's formula, which at 77 K lay 10 to 80% above the full Boltzmann equation in our tests."]}, "run_times": {"this_property": ["PBEsol single point, 2 runs (6 atoms): 4 s (256 k-points) and 6 s (2,048 k-points) on 4 vCPUs (Intel Xeon).", "PBEsol relaxation (6 atoms, 864 k-points, 5 steps): 10 s on 4 vCPUs (Intel Xeon).", "PBEsol+SOC DFPT electron–phonon coupling with its ground state, Boltzmann resistivity and Eliashberg equations (6 atoms, 864 k-points, 32-point q-mesh, 10,976-point fine k- and q-mesh): 17 min on 60 vCPUs (Intel Xeon).", "Together these used 17 vCPU-hours."]}}